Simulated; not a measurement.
{"series": "Crystals in Fm-3m with 2 Ga, 1 Li and 1 X in the primitive cell: Hall coefficients", "what_changes": "the element X, and at times its site or the structure's type", "about": "These values are gathered from the members' own records, and the series may have further members that aren't given here. A pair of members is compared in the methods that have both. The methods disagree on it if two put it in opposite orders, each by more than any stated margin, and it's otherwise too close to tell if one is within that margin. Signs are counted likewise. A percentage is null where the mean size is within the margin. Agreement between methods doesn't show that they're right.", "quantities": [{"quantity": "the mean weak-field Hall coefficient at 295 K, for equal mean free paths, in 1e-10 m³/C", "methods_and_checks": ["Plane-wave PAW DFT, on perfect crystals at zero pressure, some of which may really be disordered, or stable only at another pressure or temperature. The main method is r²SCAN. Every method takes the main one's 0 K lattice. The transport is semiclassical, and the scattering isn't calculated: all states are assumed to have equal paths. The mean is a third of the Hall tensor's trace, and is negative for electrons. Our Hall coefficients missed their lab check, which was fixed beforehand for equal paths. In 15 nonmagnetic compounds at room temperature, two of them silicides and none an aluminide, the main method's differed from the measured ones by a median 59%, with one sign wrong, and 5 of 14 elements' signs were wrong too. For equal times the compounds' differed by 57%, with no sign wrong. With the phonons' own scattering they differed by 39%, with no sign wrong, in the 14 that gave a value. Most of the measurements are of films or were read off figures, and three doubtful ones were left out. Other studies of three of our worst misses, which we looked for only afterwards, differ from those used by up to tenfold and lie nearer to ours, so these figures may overstate our errors up to twofold."], "members": [{"member": "LiRuGa2 (Fm-3m)", "note": "The mean Hall coefficient's sign depends on the scattering: r²SCAN's for equal paths is the opposite of that for equal times and the phonons' own scattering in r²SCAN, PBEsol and RPBE, and so may be wrong.", "r²SCAN": -0.512, "PBEsol": -0.579, "LAK": -0.441, "HSE06": -0.446, "r²SCAN with spin–orbit coupling": -0.516}, {"member": "LiRhGa2 (Fm-3m)", "note": "In HSE06 the program warned of a possible lower state, with a gap or unpaired spins, though true metals can get that warning too. None was searched for.", "r²SCAN": 0.568, "PBEsol": 0.405, "LAK": 0.643, "HSE06": 0.635, "r²SCAN with spin–orbit coupling": 0.575}, {"member": "LiPdGa2 (Fm-3m)", "r²SCAN": 1.33, "PBEsol": 0.803, "LAK": 2.48, "HSE06": 1.69, "r²SCAN with spin–orbit coupling": 1.45}, {"member": "LiIrGa2 (Fm-3m)", "note": "In HSE06 the program warned of a possible lower state, with a gap or unpaired spins, though true metals can get that warning too. None was searched for.", "r²SCAN": 0.4, "PBEsol": 0.279, "LAK": 0.562, "HSE06": 0.578, "r²SCAN with spin–orbit coupling": 0.436}, {"member": "LiPtGa2 (Fm-3m)", "r²SCAN": 2.22, "PBEsol": 1.85, "LAK": 2.08, "HSE06": 2.44, "r²SCAN with spin–orbit coupling": 2.41}], "agreement": {"margin": 0.05, "all methods": {"on_each_member's_sign": {"agree": 5, "disagree": 0}, "on_each_pair's_order": {"agree": 9, "disagree": 1}}, "PBEsol against r²SCAN": {"on_each_member's_sign": {"agree": 5, "disagree": 0}, "on_each_pair's_order": {"agree": 10, "disagree": 0}, "mean_difference": -0.25, "mean_absolute_difference_as_percent_of_the_mean_size": 24.8, "mean_absolute_difference_in_changes_between_members_as_percent_of_their_mean_size": 18.3}, "LAK against r²SCAN": {"on_each_member's_sign": {"agree": 5, "disagree": 0}, "on_each_pair's_order": {"agree": 9, "disagree": 1}, "mean_difference": 0.264, "mean_absolute_difference_as_percent_of_the_mean_size": 31.8, "mean_absolute_difference_in_changes_between_members_as_percent_of_their_mean_size": 41.8}, "HSE06 against r²SCAN": {"on_each_member's_sign": {"agree": 5, "disagree": 0}, "on_each_pair's_order": {"agree": 10, "disagree": 0}, "mean_difference": 0.178, "mean_absolute_difference_as_percent_of_the_mean_size": 17.7, "mean_absolute_difference_in_changes_between_members_as_percent_of_their_mean_size": 11.6}, "r²SCAN with spin–orbit coupling against r²SCAN": {"on_each_member's_sign": {"agree": 5, "disagree": 0}, "on_each_pair's_order": {"agree": 10, "disagree": 0}, "mean_difference": 0.0698, "mean_absolute_difference_as_percent_of_the_mean_size": 7.1, "mean_absolute_difference_in_changes_between_members_as_percent_of_their_mean_size": 7.8}}}, {"quantity": "the mean weak-field Hall coefficient at 295 K, for equal relaxation times, in 1e-10 m³/C", "methods_and_checks": ["Plane-wave PAW DFT, on perfect crystals at zero pressure, some of which may really be disordered, or stable only at another pressure or temperature. The main method is r²SCAN. Every method takes the main one's 0 K lattice. The transport is semiclassical, and the scattering isn't calculated: all states are assumed to have equal times. The mean is a third of the Hall tensor's trace, and is negative for electrons. Our Hall coefficients missed their lab check, which was fixed beforehand for equal paths. In 15 nonmagnetic compounds at room temperature, two of them silicides and none an aluminide, the main method's differed from the measured ones by a median 59%, with one sign wrong, and 5 of 14 elements' signs were wrong too. For equal times the compounds' differed by 57%, with no sign wrong. With the phonons' own scattering they differed by 39%, with no sign wrong, in the 14 that gave a value. Most of the measurements are of films or were read off figures, and three doubtful ones were left out. Other studies of three of our worst misses, which we looked for only afterwards, differ from those used by up to tenfold and lie nearer to ours, so these figures may overstate our errors up to twofold."], "members": [{"member": "LiRuGa2 (Fm-3m)", "note": "The mean Hall coefficient's sign depends on the scattering: r²SCAN's for equal paths is the opposite of that for equal times and the phonons' own scattering in r²SCAN, PBEsol and RPBE, and so may be wrong.", "r²SCAN": 0.519, "PBEsol": 0.407, "LAK": 0.532, "HSE06": 0.453, "r²SCAN with spin–orbit coupling": 0.525}, {"member": "LiRhGa2 (Fm-3m)", "note": "In HSE06 the program warned of a possible lower state, with a gap or unpaired spins, though true metals can get that warning too. None was searched for.", "r²SCAN": 1.01, "PBEsol": 0.978, "LAK": 0.967, "HSE06": 0.928, "r²SCAN with spin–orbit coupling": 0.976}, {"member": "LiPdGa2 (Fm-3m)", "r²SCAN": 1.25, "PBEsol": 1.18, "LAK": 1.46, "HSE06": 1.29, "r²SCAN with spin–orbit coupling": 1.32}, {"member": "LiIrGa2 (Fm-3m)", "note": "In HSE06 the program warned of a possible lower state, with a gap or unpaired spins, though true metals can get that warning too. None was searched for.", "r²SCAN": 1.06, "PBEsol": 0.949, "LAK": 1.11, "HSE06": 1.05, "r²SCAN with spin–orbit coupling": 1.07}, {"member": "LiPtGa2 (Fm-3m)", "r²SCAN": 1.4, "PBEsol": 1.41, "LAK": 1.57, "HSE06": 1.36, "r²SCAN with spin–orbit coupling": 1.81}], "agreement": {"margin": 0.05, "all methods": {"on_each_member's_sign": {"agree": 5, "disagree": 0}, "on_each_pair's_order": {"agree": 9, "disagree": 0, "too_close_to_tell": 1}}, "PBEsol against r²SCAN": {"on_each_member's_sign": {"agree": 5, "disagree": 0}, "on_each_pair's_order": {"agree": 9, "disagree": 0, "too_close_to_tell": 1}, "mean_difference": -0.063, "mean_absolute_difference_as_percent_of_the_mean_size": 6.4, "mean_absolute_difference_in_changes_between_members_as_percent_of_their_mean_size": 16.1}, "LAK against r²SCAN": {"on_each_member's_sign": {"agree": 5, "disagree": 0}, "on_each_pair's_order": {"agree": 9, "disagree": 0, "too_close_to_tell": 1}, "mean_difference": 0.08, "mean_absolute_difference_as_percent_of_the_mean_size": 9.3, "mean_absolute_difference_in_changes_between_members_as_percent_of_their_mean_size": 33.1}, "HSE06 against r²SCAN": {"on_each_member's_sign": {"agree": 5, "disagree": 0}, "on_each_pair's_order": {"agree": 9, "disagree": 0, "too_close_to_tell": 1}, "mean_difference": -0.0316, "mean_absolute_difference_as_percent_of_the_mean_size": 4.5, "mean_absolute_difference_in_changes_between_members_as_percent_of_their_mean_size": 15.0}, "r²SCAN with spin–orbit coupling against r²SCAN": {"on_each_member's_sign": {"agree": 5, "disagree": 0}, "on_each_pair's_order": {"agree": 9, "disagree": 0, "too_close_to_tell": 1}, "mean_difference": 0.0924, "mean_absolute_difference_as_percent_of_the_mean_size": 10.1, "mean_absolute_difference_in_changes_between_members_as_percent_of_their_mean_size": 47.6}}}, {"quantity": "the mean weak-field Hall coefficient at 295 K, for the phonons' own scattering, in 1e-10 m³/C", "methods_and_checks": ["Plane-wave PAW DFT, on perfect crystals at zero pressure, some of which may really be disordered, or stable only at another pressure or temperature. The main method is r²SCAN. The linearised Boltzmann equation was solved at 295 K, at each functional's own 0 K lattice and without spin–orbit coupling, with harmonic phonons and their couplings from density-functional perturbation theory. It leaves out thermal expansion, anharmonicity, defects and all other scattering. The mean is a third of the Hall tensor's trace, and is negative for electrons. Our Hall coefficients missed their lab check, which was fixed beforehand for equal paths. In 15 nonmagnetic compounds at room temperature, two of them silicides and none an aluminide, the main method's differed from the measured ones by a median 59%, with one sign wrong, and 5 of 14 elements' signs were wrong too. For equal times the compounds' differed by 57%, with no sign wrong. With the phonons' own scattering they differed by 39%, with no sign wrong, in the 14 that gave a value. Most of the measurements are of films or were read off figures, and three doubtful ones were left out. Other studies of three of our worst misses, which we looked for only afterwards, differ from those used by up to tenfold and lie nearer to ours, so these figures may overstate our errors up to twofold."], "members": [{"member": "LiRuGa2 (Fm-3m)", "r²SCAN": 0.52, "PBEsol": 0.367, "RPBE": 0.31}, {"member": "LiRhGa2 (Fm-3m)", "note": "In HSE06 the program warned of a possible lower state, with a gap or unpaired spins, though true metals can get that warning too. None was searched for.", "r²SCAN": 0.917, "PBEsol": 0.824, "RPBE": 0.77}, {"member": "LiPdGa2 (Fm-3m)", "r²SCAN": 1.05, "PBEsol": 1.04, "RPBE": 0.677}, {"member": "LiIrGa2 (Fm-3m)", "note": "In HSE06 the program warned of a possible lower state, with a gap or unpaired spins, though true metals can get that warning too. None was searched for.", "r²SCAN": 1.26, "PBEsol": 1.09, "RPBE": 1.17}, {"member": "LiPtGa2 (Fm-3m)", "r²SCAN": 1.22, "PBEsol": 1.21, "RPBE": 1.32}], "agreement": {"margin": 0.05, "all methods": {"on_each_member's_sign": {"agree": 5, "disagree": 0}, "on_each_pair's_order": {"agree": 7, "disagree": 1, "too_close_to_tell": 2}}, "PBEsol against r²SCAN": {"on_each_member's_sign": {"agree": 5, "disagree": 0}, "on_each_pair's_order": {"agree": 8, "disagree": 0, "too_close_to_tell": 2}, "mean_difference": -0.0872, "mean_absolute_difference_as_percent_of_the_mean_size": 8.8, "mean_absolute_difference_in_changes_between_members_as_percent_of_their_mean_size": 26.0}, "RPBE against r²SCAN": {"on_each_member's_sign": {"agree": 5, "disagree": 0}, "on_each_pair's_order": {"agree": 8, "disagree": 1, "too_close_to_tell": 1}, "mean_difference": -0.144, "mean_absolute_difference_as_percent_of_the_mean_size": 18.5, "mean_absolute_difference_in_changes_between_members_as_percent_of_their_mean_size": 59.8}}}, {"quantity": "the transverse magnetoresistance at 295 K, in 10 T and for a path of 10 nm, in %", "methods_and_checks": ["Plane-wave PAW DFT, on perfect crystals at zero pressure, some of which may really be disordered, or stable only at another pressure or temperature. The main method is r²SCAN. Every method takes the main one's 0 K lattice. The transport is semiclassical, and the scattering isn't calculated: all states are assumed to have equal paths. It's a mean over three axes at right angles, and has no lab check."], "members": [{"member": "LiRuGa2 (Fm-3m)", "r²SCAN": 0.41, "PBEsol": 0.41, "LAK": 0.4, "HSE06": 0.38, "r²SCAN with spin–orbit coupling": 0.34}, {"member": "LiRhGa2 (Fm-3m)", "note": "In HSE06 the program warned of a possible lower state, with a gap or unpaired spins, though true metals can get that warning too. None was searched for.", "r²SCAN": 0.44, "PBEsol": 0.5, "LAK": 0.38, "HSE06": 0.42, "r²SCAN with spin–orbit coupling": 0.37}, {"member": "LiPdGa2 (Fm-3m)", "r²SCAN": 0.78, "PBEsol": 0.88, "LAK": 0.62, "HSE06": 0.58, "r²SCAN with spin–orbit coupling": 0.65}, {"member": "LiIrGa2 (Fm-3m)", "note": "In HSE06 the program warned of a possible lower state, with a gap or unpaired spins, though true metals can get that warning too. None was searched for.", "r²SCAN": 0.38, "PBEsol": 0.38, "LAK": 0.36, "HSE06": 0.35, "r²SCAN with spin–orbit coupling": 0.24}, {"member": "LiPtGa2 (Fm-3m)", "r²SCAN": 0.96, "PBEsol": 0.97, "LAK": 0.97, "HSE06": 0.88, "r²SCAN with spin–orbit coupling": 0.59}], "agreement": {"margin": 0.01, "all methods": {"on_each_member's_sign": {"agree": 5, "disagree": 0}, "on_each_pair's_order": {"agree": 8, "disagree": 2}}, "PBEsol against r²SCAN": {"on_each_member's_sign": {"agree": 5, "disagree": 0}, "on_each_pair's_order": {"agree": 10, "disagree": 0}, "mean_difference": 0.034, "mean_absolute_difference_as_percent_of_the_mean_size": 5.7, "mean_absolute_difference_in_changes_between_members_as_percent_of_their_mean_size": 17.0}, "LAK against r²SCAN": {"on_each_member's_sign": {"agree": 5, "disagree": 0}, "on_each_pair's_order": {"agree": 9, "disagree": 1}, "mean_difference": -0.048, "mean_absolute_difference_as_percent_of_the_mean_size": 8.8, "mean_absolute_difference_in_changes_between_members_as_percent_of_their_mean_size": 25.5}, "HSE06 against r²SCAN": {"on_each_member's_sign": {"agree": 5, "disagree": 0}, "on_each_pair's_order": {"agree": 10, "disagree": 0}, "mean_difference": -0.072, "mean_absolute_difference_as_percent_of_the_mean_size": 12.1, "mean_absolute_difference_in_changes_between_members_as_percent_of_their_mean_size": 26.8}, "r²SCAN with spin–orbit coupling against r²SCAN": {"on_each_member's_sign": {"agree": 5, "disagree": 0}, "on_each_pair's_order": {"agree": 9, "disagree": 1}, "mean_difference": -0.156, "mean_absolute_difference_as_percent_of_the_mean_size": 26.3, "mean_absolute_difference_in_changes_between_members_as_percent_of_their_mean_size": 43.8}}}]}